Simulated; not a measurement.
{"step": "Pt(C2H4)F5* → PtF5* + C2H4*", "face": "Pt(111)", "about": "Part of a network of reactions for the thermal atomic layer deposition of Pt on itself. The slab was cut from the crystal at rev-vdW-DF2's lattice (a = 3.954 Å), and is 6.8 Å thick, with its lowest 50% of atoms held. In rev-vdW-DF2's tests of this slab with Cl, CO and an adatom, a finer k-mesh than the energies' moved an energy of adsorption by up to 0.02 eV (1.5%), a wider cell (where the site was the same) by 0.03 eV (1.7%), and more held layers by 0.04 eV (2.7%), where the percentages are of those energies' mean size.", "method": "Plane-wave PAW DFT in our DFT code. rev-vdW-DF2 made the structures and vibrations, from starts that learned potentials proposed, and r²SCAN+rVV10, optB88-vdW and RPBE are single points on those structures. optB88-vdW is close kin to rev-vdW-DF2, so their agreement shows little, and RPBE has no dispersion, so it binds large fragments too weakly. A star marks what is adsorbed. Each fragment is alone in its cell on a clean face, where a film that grows is crowded and rough. Energies are electronic, with no zero-point energy unless they say so. The slab is Pt76, with its lowest 38 atoms held, in a cell of 1.29 nm² by 25 Å, with a dipole correction. Its k-mesh is 2×2 shifted for structures and 3×3 shifted for energies, which are extrapolated from a Gaussian smearing of 0.2 eV. Each energy had a search for lower electronic states. rev-vdW-DF2's also tested for a magnet, and the other methods have spin only where it found one. Wavenumbers are with the slab held still, so by the reduced mass the stretch of a bond to one of its atoms is too low, by up to about half where that atom is much the lighter. Reactants and products are each at their lowest found, and apart, from runs that aren't among those timed here. Atoms count as bonded within 1.22 times the sum of their covalent radii plus 0.1 Å, and hollows of different stacking aren't told apart.", "search": "The learned potential PET-MAD began 32 scans, and refined the lowest, which it also tried at 24 other places. Another learned potential climbed from 32 copies of the lowest tops. A second search began from a low pose of Pt(C2H4)F5* that DFT had relaxed. DFT tried 5 of the lowest paths, and a lower one may exist. Moves between sites and conformers are taken to be faster than the step. One calculator jumped between all these structures, which is the likely cause of any warning on its trajectory's energy.", "known_errors": ["Against 15 barriers of small molecules on Ru, Rh, Ir and NiAl, derived from measurements (three are those of functionals that match molecular beams, one of them RPBE), the mean absolute error was 0.41 eV (46% of the mean size) in rev-vdW-DF2, 0.50 (55%) in r²SCAN+rVV10, 0.35 (39%) in optB88-vdW and 0.16 (18%) in RPBE. On average rev-vdW-DF2 put the 7 from the gas 0.56 eV (77%) too low, the 5 splittings on the surface 0.29 eV (31%) too low and the 3 recombinations 0.28 eV (22%) too high. In rev-vdW-DF2, 29 differences between them of over 0.2 eV (0.87 on average) were 58% off, and 86% had the right sign. So rev-vdW-DF2 missed our pass mark (0.2 eV and 25%, with differences under 50% off and 85% right in sign). RPBE met it. Trends between faces are barely tested. No measured case had a halogen, a precursor or a large ligand, or was on Mo or a silicide.", "In all 26 whole reactions that were checked against tabulated enthalpies (of metal halides, carbonyls and RuO₄), all four methods put the way from the gaseous precursor to the film too far uphill, by a mean 1.6 to 1.9 eV a molecule (47% to 57% of the mean size). Their spread doesn't show this error, and how it's shared among the steps is unknown.", "A random 162 steps were searched again on PET-MAD alone, about three times as hard and from another seed. In rev-vdW-DF2 its top was over 0.1 eV lower (about 14% of a typical barrier) in 24, and that much higher in 11. Only 10 of the lower ones were converged saddles that lead to the products, and those were at most 0.5 eV lower.", "As a test of the program alone, VASP made r²SCAN+rVV10 single points on the same structures for 1099 steps of smaller fragments without spin. Its barriers differed from our DFT code's by a mean 0.004 eV (0.6% of their mean size), and by at most 0.03."], "outcome": "The top is a saddle that was converged on DFT's forces, with a negative curvature along its mode. DFT relaxations from its two sides gave the structures before and after it. Those could stop at 0.05 eV/Å, so either may be a shelf and no true minimum.", "top_above_the_reactants_eV": {"rev-vdW-DF2": 1.42, "r²SCAN+rVV10": 1.3, "optB88-vdW": 1.34, "RPBE": 1.37, "range": "0.12 eV, 9% of their mean size (0.12 eV without RPBE)"}, "reaction_energy_eV": {"rev-vdW-DF2": -0.43, "r²SCAN+rVV10": -0.62, "optB88-vdW": -0.36, "RPBE": 0.05, "range": "0.67 eV, 184% of their mean size (0.26 eV without RPBE)", "signs": "differ, but only by RPBE's"}, "rates": {"about": "By transition-state theory, at kT/h over the highest in free energy of the top and the two sides, with no tunnelling, diffusion or count of equivalent paths. Where two fragments meet, a constant is per site, and is to be multiplied by both coverages. The adsorbate's atoms vibrate harmonically on a rigid slab, with imaginary modes and those under 50 cm⁻¹ raised to that, which understates the entropy of what is loosely bound.", "°C": [200, 300, 400], "forward": {"rev-vdW-DF2_zero_point_change_to_the_top_eV": -0.12, "rev-vdW-DF2_prefactor_over_the_top_at_300_°C_per_s": "4.1e+14", "log10_rate_constant_per_s": {"rev-vdW-DF2": [0.6, 3.2, 5.0], "r²SCAN+rVV10": [1.9, 4.3, 5.9], "optB88-vdW": [1.4, 3.9, 5.6], "RPBE": [1.1, 3.6, 5.3], "range": [1.3, 1.1, 0.9], "range_without_RPBE": [1.3, 1.1, 0.9]}}, "backward": {"rev-vdW-DF2_zero_point_change_to_the_top_eV": -0.07, "rev-vdW-DF2_prefactor_over_the_top_at_300_°C_per_s": "8.5e+14", "log10_rate_constant_per_s": {"rev-vdW-DF2": [-4.1, -0.7, 1.8], "r²SCAN+rVV10": [-4.9, -1.3, 1.2], "optB88-vdW": [-2.6, 0.5, 2.8], "RPBE": [1.5, 3.9, 5.7], "range": [6.4, 5.2, 4.5], "range_without_RPBE": [2.3, 1.8, 1.6]}}}, "in_rev-vdW-DF2": {"apart": {"Pt(C2H4)F5*": "F to 1 Pt (×3)", "PtF5*": "Pt to 1 Pt; F to 1 Pt (×2)", "C2H4*": "C to 1 Pt (×2)"}, "along_the_path": {"before": {"eV_against_the_top_on_the_structures_mesh": -1.39, "parting_Pt1–C2_Å": 2.17, "bonded": "F to 1 Pt (×3)"}, "top": {"eV_against_the_top_on_the_structures_mesh": 0.0, "parting_Pt1–C2_Å": 3.23, "bonded": "F to 1 Pt (×3)"}, "after": {"eV_against_the_top_on_the_structures_mesh": -0.94, "parting_Pt1–C2_Å": 3.76, "bonded": "C to 1 Pt (×2); F to 1 Pt (×3)"}}, "at_the_top": {"bonds_to_the_slab_Å": {"F8–Pt(s)": [2.06], "F10–Pt(s)": [2.16], "F11–Pt(s)": [2.15]}, "own_bonds_Å": {"C2–C5": 1.34, "Pt1–F8": 2.2, "Pt1–F9": 1.9, "Pt1–F10": 2.02, "Pt1–F11": 2.01, "Pt1–F12": 1.9}, "bader_charge_e": -1.01, "bader_charges_e": {"Pt1": 1.57, "C2": -0.05, "C5": -0.02, "F8": -0.53, "F9": -0.51, "F10": -0.57, "F11": -0.57, "F12": -0.51}, "work_function_eV": {"clean": 5.95, "with_it": 6.95}, "d_band_centre_of_the_bonded_atoms_when_clean_eV": -2.18, "moment_of_the_cell_μB": 0.38, "largest_move_of_a_slab_atom_Å": 0.08, "wavenumbers_cm-1": "88i 32 35 47 71 73 77 82 96 106 115 126 177 181 204 207 216 299 314 320 431 437 594 608 795 921 953 967 1185 1321 1412 1590 2936 3043 3096 3134", "structure_Å": "Pt1 0.00 0.00 3.42; C2 1.93 -2.59 3.38; H3 1.94 -2.06 2.42; H4 2.82 -2.47 4.00; C5 0.88 -3.34 3.75; H6 0.00 -3.44 3.12; H7 0.86 -3.85 4.71; F8 -0.99 1.42 2.07; F9 0.86 1.11 4.71; F10 1.54 0.36 2.17; F11 -0.84 -1.32 2.15; F12 -1.36 -0.44 4.68; Pt(s) -1.15 1.60 0.02; Pt(s) 1.50 0.45 0.01; Pt(s) -0.81 -1.27 0.00"}}, "doubts": ["Some of these results are doubtful; see the notes after them."], "notes_on_the_results": {"doubts": ["The top has a moment in r²SCAN+rVV10 that differs from rev-vdW-DF2's by over 2 μB, so that energy may include the slab's own magnetism."]}, "run_times": ["a search for a fragment's poses with the learned potential PET-MAD (88 atoms): 614 s on 16 vCPUs (AMD EPYC).", "a search for a step's saddles with the learned potential PET-MAD, 2 runs (88 atoms): 1,350 to 1,636 s each on 16 vCPUs (AMD EPYC, Intel Xeon).", "rev-vdW-DF2 search for a saddle and its ends in our DFT code, with the learned potential PET-MAD choosing the steps, 3 runs (88 atoms): 4,560 to 17,082 s each on 16 vCPUs (Intel Xeon).", "rev-vdW-DF2 relaxation of a slab in our DFT code (76 atoms): 85 s on 16 vCPUs (Intel Xeon).", "rev-vdW-DF2 single point on a slab in our DFT code, with a search for lower electronic states, 3 runs (76 to 88 atoms): 26 to 1,726 s each on 16 vCPUs (AMD EPYC, Intel Xeon).", "r²SCAN+rVV10 single point on a slab in our DFT code, with a search for lower electronic states, 2 runs (76 to 88 atoms): 201 to 1,311 s each on 16 vCPUs (AMD EPYC).", "optB88-vdW single point on a slab in our DFT code, with a search for lower electronic states, 2 runs (76 to 88 atoms): 106 to 722 s each on 16 vCPUs (AMD EPYC, Intel Xeon).", "RPBE single point on a slab in our DFT code, with a search for lower electronic states, 2 runs (76 to 88 atoms): 88 to 895 s each on 16 vCPUs (Intel Xeon).", "searches for saddles and their ends with a learned potential, and not DFT (88 atoms): 26 s on one shared H100.", "rev-vdW-DF2 force constants of an adsorbate by finite differences in our DFT code, 2 runs (88 atoms): 2,178 to 2,316 s each on 16 vCPUs (Intel Xeon)."]}